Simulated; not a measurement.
{"film": "amorphous In–Ga–Zn oxide (In:Ga:Zn = 3:2:1)", "atoms_in_a_cell": {"In": 36, "Ga": 24, "Zn": 12, "O": 102}, "method": "Plane-wave PAW calculations in our DFT code, on periodic amorphous cells of about 72 metal atoms, which a learned potential quenched and r²SCAN relaxed. The other methods are single points there, and the nuclei are at rest. DD-PBE0 has 1/ε∞ of exact exchange, and HISS is a double range-separated hybrid. DD-RSH-CAM has Thomas and Fermi's range here, counting the d shells, which isn't fitted to ε(q) as the published method's is. In the gaps that share is 0.267 and that range 1.28 Å⁻¹, while for ε∞ DD-PBE0's share is 1.11 over r²SCAN's ε∞ of the cell. The structures are from the one k-point (¼, ¼, ¼), and the levels and masses from a 2×2×2 mesh that includes Γ. Permittivities are by perturbation theory, with the field on a shifted 2×2×2 mesh. The middle of the smooth cutoff is at 540 eV, or 510 in the hybrids and 570 in TASK, and the ageing's trials were at 330.", "film's_making": "The film is modelled by 8 cubic, periodic and stoichiometric cells of 174 atoms, with no surface and no hydrogen of their own. A learned potential cooled each from a melt, at 10 K/ps from 1,900 to 700 K, at no pressure. r²SCAN relaxed the cells to zero pressure, though a cube keeps a shear stress of about 1 GPa, and aged them: it put a vacancy (neutral, and +2) or a proton at each O, or a hydride beside each metal atom, relaxed, undid that and relaxed again, and kept any form that was over 0.04 eV lower with no O–O or metal–metal bond. A wider search can still find lower ones. A sputtered or ALD film isn't made so, and its structure may differ.", "definitions": "The gap is from the highest filled level to the lowest empty one. The former is a localised tail state, so it isn't a Tauc gap. An edge's zero is the electrostatic potential within 0.5 Å of the O nuclei, less the free atom's, as a mean. It depends on the PAW datasets, so only changes between films in one method mean anything. Those aren't band offsets, since the zero moves with O's neighbours, as a core level does. The mass is the mean of three at the conduction band's minimum, with no carriers. The ions' part is harmonic and at fixed strain, and one soft mode can raise it greatly, so a film's is its cells' median. A metal atom is bonded to each O within 2.65 Å for In, 2.4 for Ga and 2.5 for Zn. The number of atoms that a state is spread over is the inverse of the sum of their shares' squares. Bragg strength is the mean of the three largest |⟨exp(ik·r)⟩|², and crystal-like atoms are counted by Steinhardt's q₆, each for the more ordered of the cations and the anions. A cell that passed 0.35 or 25% was dropped.", "known_errors": "In one cell of InGaZnO₄, Γ alone gave gaps within 0.05 eV (1.1%) of this mesh's in r²SCAN, TASK, HSE06, PBE0, DD-RSH-CAM and G₀W₀, and finer meshes raised r²SCAN's ε∞ by 0.4%. G₀W₀'s gap there, at Γ, was 21% wider from HSE06 than from r²SCAN. Before any ageing, eight cells of InGaZnO₄ that were three times as large had mean gaps at Γ 11 ± 4% narrower in r²SCAN and 7 ± 2% in HSE06 than eight of this size (with standard errors). So the gap isn't converged in size, probably since a larger cell holds a deeper tail state. In r²SCAN those cells were 1.3 ± 0.8% denser, and their mean bonds 0.1 to 0.2% longer. For ten cells drawn at random across the films, r²SCAN in VASP (at 600 eV, with its own PAW datasets) gave gaps at Γ 1.2 to 2.7% narrower than our DFT code's, and pressures of 0.8 to 1.1 GPa, which our DFT code's stiffnesses turn into 0.8 to 1.2% more volume. With harder datasets, at 750 eV and Γ alone, one of them had −0.6 GPa.", "lab_check": "Against measured films, r²SCAN's densities of InGaZnO₄, In₂O₃ and Ga₂O₃ were 2.3% off and the peaks of six bond lengths 0.9% (root mean squares), within our bars of 5 and 2%. Ten measured gaps, of eight compositions from In:Ga:Zn 1:0:1 to Ga₂O₃, were compared with the nearest of ours. On average HSE06's were 21% too narrow, which misses our bar of 15%, r²SCAN's 56%, TASK's 25% and those of G₀W₀ on r²SCAN 6%, while HISS's were 8% too wide, DD-PBE0's 9% and DD-RSH-CAM's 34%. A measured gap is an extrapolated onset, which leaves out the tail states that set these. HSE06's changes with composition were off by 18% of the measured changes (0.14 eV), within our bar of 50%. With no bar set, for InGaZnO₄ and Ga₂O₃ the root of DD-PBE0's ε∞ was 3 to 5% under the refractive index at 620 to 980 nm, and that ε∞ with the ions' part was 1 and 10% over the static permittivity. The masses and edges weren't checked.", "network_in_r²SCAN": {"percent_of_atoms_by_their_number_of_bonds": {"In": {"4": 2, "5": 39, "6": 57, "7": 1}, "Ga": {"4": 64, "5": 34, "6": 3}, "Zn": {"4": 66, "5": 33, "6": 1}, "O": {"2": 0, "3": 50, "4": 49, "5": 1}}, "bonds'_quartiles_Å": {"In–O": [2.108, 2.161, 2.234], "Ga–O": [1.841, 1.874, 1.924], "Zn–O": [1.947, 2.005, 2.081]}, "percent_of_linked_polyhedra_that_share": {"a corner": 77, "an edge": 22, "a face": 1}, "radius_of_a_cell's_widest_void_to_the_nuclei_Å": 2.5, "Bragg_strength": 0.16, "percent_of_crystal-like_atoms": 1, "mean_Bader_charges_e": {"In": 1.95, "Ga": 1.94, "Zn": 1.32, "O": -1.3}}, "edge_states_in_HSE06": {"highest_filled": {"atoms_that_it_is_spread_over": 10, "percent_on": {"In": 3, "Ga": 1, "Zn": 8, "O": 88}}, "lowest_empty": {"atoms_that_it_is_spread_over": 153, "percent_on": {"In": 31, "Ga": 11, "Zn": 6, "O": 52}}}, "warnings_on_these_values": ["permittivities: soft_polar_mode (in 8 of 8 cells)"], "values": {"gap, in eV": {"mean": {"r²SCAN": 1.33, "TASK": 2.27, "HSE06": 2.41, "HISS": 3.34, "DD-PBE0": 3.27, "DD-RSH-CAM": 4.04, "G₀W₀ on r²SCAN": 2.8}, "standard_deviation_over_cells": {"r²SCAN": 0.1, "TASK": 0.12, "HSE06": 0.11, "HISS": 0.12, "DD-PBE0": 0.11, "DD-RSH-CAM": 0.11, "G₀W₀ on r²SCAN": 0.1}}, "valence edge against a reference at the O atoms, in eV": {"mean": {"r²SCAN": -10.23, "TASK": -10.74, "HSE06": -11.04, "HISS": -12.06, "DD-PBE0": -11.57, "DD-RSH-CAM": -12.37}, "standard_deviation_over_cells": {"r²SCAN": 0.09, "TASK": 0.11, "HSE06": 0.09, "HISS": 0.11, "DD-PBE0": 0.09, "DD-RSH-CAM": 0.09}}, "conduction edge against a reference at the O atoms, in eV": {"mean": {"r²SCAN": -8.9, "TASK": -8.46, "HSE06": -8.63, "HISS": -8.72, "DD-PBE0": -8.3, "DD-RSH-CAM": -8.33}, "standard_deviation_over_cells": {"r²SCAN": 0.02, "TASK": 0.03, "HSE06": 0.03, "HISS": 0.03, "DD-PBE0": 0.03, "DD-RSH-CAM": 0.03}}, "electron's effective mass, in m₀": {"mean": {"r²SCAN": 0.224, "TASK": 0.277, "HSE06": 0.247}, "standard_deviation_over_cells": {"r²SCAN": 0.003, "TASK": 0.005, "HSE06": 0.003}}, "optical permittivity ε∞": {"mean": {"r²SCAN": 4.14, "DD-PBE0": 3.75}, "standard_deviation_over_cells": {"r²SCAN": 0.03, "DD-PBE0": 0.03}}, "ions' part of the static permittivity": {"median": {"r²SCAN": 10.2}, "standard_deviation_over_cells": {"r²SCAN": 1.1}}, "density, in g/cm³": {"mean": {"r²SCAN": 6.15}, "standard_deviation_over_cells": {"r²SCAN": 0.06}}, "mean In–O bond, in Å": {"mean": {"r²SCAN": 2.184}, "standard_deviation_over_cells": {"r²SCAN": 0.005}}, "mean Ga–O bond, in Å": {"mean": {"r²SCAN": 1.897}, "standard_deviation_over_cells": {"r²SCAN": 0.006}}, "mean Zn–O bond, in Å": {"mean": {"r²SCAN": 2.026}, "standard_deviation_over_cells": {"r²SCAN": 0.018}}, "mean number of bonds of In": {"mean": {"r²SCAN": 5.57}, "standard_deviation_over_cells": {"r²SCAN": 0.08}}, "mean number of bonds of Ga": {"mean": {"r²SCAN": 4.39}, "standard_deviation_over_cells": {"r²SCAN": 0.04}}, "mean number of bonds of Zn": {"mean": {"r²SCAN": 4.35}, "standard_deviation_over_cells": {"r²SCAN": 0.12}}, "mean number of bonds of O": {"mean": {"r²SCAN": 3.51}, "standard_deviation_over_cells": {"r²SCAN": 0.04}}}, "ageing_in_r²SCAN": {"trials": 3868, "of_which_lowered_the_cell": 17, "lower_forms_taken": 13, "each_cell's_fall_in_energy_eV": [0.08, 0.0, 0.09, 0.0, 0.0, 0.06, 2.48, 0.0], "like_trials_afterwards_at_random_sites": 192, "falls_of_over_0.04_eV_in_those": []}, "note_on_the_runs": "A run of the ageing, or of its test, holds dozens to hundreds of relaxations, of which only the longest gives the steps and atoms below. A figure in a warning there is one run's.", "run_times": ["anneals by molecular dynamics, and relaxations with a learned potential, and not DFT, 7 runs (174 atoms): 110 to 1,109 s each on one shared H100.", "r²SCAN relaxation of the atoms and the volume, in our DFT code, 10 runs (174 atoms): 29 to 70 s each on 16 vCPUs (AMD EPYC).", "r²SCAN relaxations that age the cell, in our DFT code, 18 runs (173 to 175 atoms): 152 to 1,222 s each on one H200.", "r²SCAN relaxation of the atoms and the volume, in our DFT code, 4 runs (174 atoms): 9 to 12 s each on one H200.", "permittivities by perturbation theory, in r²SCAN and then DD-PBE0, in our DFT code, 8 runs (174 atoms): 179 to 197 s each on one H200.", "single points in r²SCAN, TASK, HSE06, HISS, DD-PBE0, DD-RSH-CAM, with the search for lower states, in our DFT code, 8 runs (174 atoms): 196 to 230 s each on one H200.", "G₀W₀ on r²SCAN, in our DFT code, 8 runs (174 atoms): 38 to 60 s each on one H200.", "effective masses by perturbation theory, in r²SCAN, TASK and HSE06, in our DFT code, 8 runs (174 atoms): 23 to 29 s each on one H200.", "r²SCAN relaxations that test the cell's ageing, in our DFT code, 8 runs (173 atoms): 85 to 108 s each on one H200."]}